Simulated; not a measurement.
{"formula": "ScAl7N8", "space_group": "Cm", "property": "a dopant's or impurity's charge states, levels and formation energy", "of": {"defect": "interstitial H"}, "series": ["Guests between the atoms in ScAl7N8 (Cm)", "H between the atoms in different crystals"], "results": {"r²SCAN": {"method": {"name": "r²SCAN supercell at one k-point, searched from several starting structures in PBEsol, corrected for its size, and set against HSE06's band edges, with the energies of the states that are stable or nearly so from a larger supercell of 128 atoms", "program": "VASP 6.6.1 for the supercells and the alignment of the band edges, and our DFT code for the host's permittivities, gap in HSE06 and competing phases, with our own scripts for the search, the relaxations and the size correction", "known_error": "As it's run here, 10 levels of interstitial hydrogen were 0.07 eV from measured ones on average, or 25% of their mean depth, and mostly too deep. The tests of the method as it's run here weren't blind: the calculation, and our rules for which values count, were refined after results on those cases had been seen, though nothing was fitted to them. With earlier builds and no larger supercell, a blind test passed our mark on hydrogen in eight semiconductors, whose depths were 0.07 eV from measured ones on average (17% of the mean depth). In wide gaps hydrogen came out deep where a shallow state is also seen. Formation energies were checked only for 8 interstitial 3d metals in Si, and were 0.43 eV (16%) from measured ones on average, and mostly too low.", "formation_energies": "They are VASP's, all shifted by under 0.01 eV, which is our DFT code's difference from it on single points at a charge of +1, each with its own elements. That is because VASP's PAW files here are lighter."}, "values": {"host_band_gap_in_HSE06_eV": 5.35, "stable_charges": [1, -1], "transition_levels": [{"charges": "+1/-1", "above_valence_band_eV": 3.33, "below_conduction_band_eV": 2.02}], "formation_energy_with_fermi_level_at_valence_band_top_eV": {"+1": -1.11, "-1": 5.55}, "formation_energy_with_fermi_level_in_mid_gap_eV": 1.56, "growth_for_these_energies": {"favours_the_defect": "most", "chemical_potentials_from_elements_at_0_K_eV": {"H": -0.71}, "in_equilibrium_with": ["H₂ gas at 1000 K and 1 bar"]}}, "bader_charges": {"method": "Bader's partition of r²SCAN's density in our DFT code, on VASP's structures and spins, in units of e. They are usually much smaller than formal charges.", "by_the_cell's_charge": {"+1": {"guest": 0.4, "nearest_neighbours": [{"element": "N", "count": 1, "mean_charge": -2.09, "in_the_perfect_crystal": -2.34}]}, "−1": {"guest": -0.78, "nearest_neighbours": [{"element": "Sc", "count": 1, "mean_charge": 1.86, "in_the_perfect_crystal": 1.87}, {"element": "Al", "count": 2, "mean_charge": 2.5, "in_the_perfect_crystal": 2.5}]}}}, "second_code": {"method": "Our DFT code repeated the stable states in r²SCAN as single points on VASP's structures and spins, with its own PAW files and its own energies of the elements. It then searched each for a lower electronic state, with the spin free and the atoms held. The structures, the band edges, any change in a larger supercell and any hydrogen-like estimate are taken from the first calculation, so those aren't checked.", "levels_above_valence_band": {"(+1/−1)": {"VASP_eV": 3.33, "dft_eV": 3.33, "difference_as_percent_of_the_gap": 0.0}}, "formation_energy_from_the_elements_in_mid_gap": {"VASP_eV": 0.85, "dft_eV": 0.85, "difference_as_percent": 0.0}, "search_by_charge": {"+1": "It found no state more than 0.05 eV lower.", "−1": "It found no state more than 0.05 eV lower."}}, "g0w0": {"method": "Our DFT code ran G₀W₀ from r²SCAN, without spin–orbit coupling, on the host's own cell, with a k-mesh of 3×3×3, and on the defect's closed shells, with the supercell's 64 sites and one k-point. A closed shell's quasiparticle gives the level with the atoms held, and our own code corrects that for the cell's size, taking its charge as a point. VASP's energy of the relaxation that follows is added where an electron leaves, and subtracted where one arrives. A level that takes several electrons at once is the mean of its steps. These levels weren't converged in the cell's size or checked against measurements, and a d or f level can depend strongly on the functional from which G₀W₀ starts.", "host's_gap_eV": 5.98, "levels": {"(+1/−1)": {"r²SCAN's_level_as_percent_of_HSE06's_gap": 62, "doubt": "Our DFT code warned of this quasiparticle, or it mixes several of r²SCAN's orbitals.", "G₀W₀'s_level_above_its_valence_band_eV": 3.58, "as_percent_of_its_gap": 60, "steps": [{"from_charge": 1, "to_charge": 0, "G₀W₀'s_level_with_the_atoms_held_eV": 6.13, "r²SCAN's_relaxation_energy_eV": 1.15, "change_in_a_larger_supercell_eV": 0.02}, {"from_charge": -1, "to_charge": 0, "G₀W₀'s_level_with_the_atoms_held_eV": 1.42, "r²SCAN's_relaxation_energy_eV": 0.74, "change_in_a_larger_supercell_eV": 0.01}]}}}}, "HSE06": {"method": {"name": "HSE06 supercell at one k-point, with the atoms relaxed from where r²SCAN left them after a search in PBEsol, and corrected for its size, with r²SCAN's changes of energy in a larger supercell of 128 atoms", "program": "Our DFT code, after the semilocal runs in VASP 6.6.1, with our own scripts for the search, the relaxations and the size correction", "known_error": "As it's run here, 10 levels of interstitial hydrogen were 0.06 eV from measured ones on average, or 23% of their mean depth. The tests of the method as it's run here weren't blind: the calculation, and our rules for which values count, were refined after results on those cases had been seen, though nothing was fitted to them. With an earlier build of VASP, no larger supercell and the atoms held, a blind test passed our mark on hydrogen in eight semiconductors, whose depths were 0.09 eV from measured ones on average (20% of the mean depth). In wide gaps hydrogen came out deep where a shallow state is also seen."}, "values": {"host_band_gap_eV": 5.35, "stable_charges": [1, -1], "transition_levels": [{"charges": "+1/-1", "above_valence_band_eV": 3.32, "below_conduction_band_eV": 2.02}]}}, "DD-RSH-CAM": {"method": {"name": "DD-RSH-CAM supercell at one k-point, with the atoms relaxed from where r²SCAN left them after a search in PBEsol, and corrected for its size, with r²SCAN's changes of energy in a larger supercell of 128 atoms", "program": "Our DFT code, after the semilocal runs in VASP 6.6.1, with our own scripts for the search, the relaxations and the size correction", "known_error": "As it's run here, 10 levels of interstitial hydrogen were 0.18 eV from measured ones on average, or 67% of their mean depth, and mostly too deep. We count that as a miss. The tests of the method as it's run here weren't blind: the calculation, and our rules for which values count, were refined after results on those cases had been seen, though nothing was fitted to them. With an earlier build of VASP, no larger supercell and the atoms held, a blind test passed our mark on hydrogen in eight semiconductors, whose depths were 0.13 eV from measured ones on average (29% of the mean depth). In wide gaps hydrogen came out deep where a shallow state is also seen."}, "values": {"host_band_gap_eV": 6.0, "stable_charges": [1, -1], "transition_levels": [{"charges": "+1/-1", "above_valence_band_eV": 3.89, "below_conduction_band_eV": 2.12}]}}}, "agreement": "The functionals r²SCAN, HSE06 and DD-RSH-CAM agree that this defect can turn positive (a donor level) or negative (an acceptor level), and that it is stable at a charge of +1 and −1. A level counts here however deep it is, and needn't dope the crystal. The one level that can be compared is (+1/−1): r²SCAN, HSE06 and DD-RSH-CAM put it 62%, 62% and 65% of the way up their gaps, and differ by 3% of the gap. These results aren't independent: the hybrids start from r²SCAN's structures and spins, or from each other's, and try no other charge, and r²SCAN takes HSE06's band edges.", "formation_energy_from_the_elements_in_mid_gap": {"about": "The guest comes from its element at 0 K, and any atom that it replaces returns to its own, so no compound limits their chemical potentials. The Fermi level is in the middle of HSE06's gap, and each method has its own lowest charge there. The elements have r²SCAN's structures and magnetic orders in each method, but for weak moments and moves worth under 0.05 eV, and any change that r²SCAN found in a larger supercell is added in each. Unless it's noted otherwise, the r²SCAN and rev-vdW-DF2 values are VASP's, shifted by our DFT code's difference from it on single points in r²SCAN. The HSE06 value comes from the same code and supercells as its levels, with no dispersion forces. The rev-vdW-DF2 value comes from single points in VASP on r²SCAN's structures and spins, at each charge within 0.5 eV of the lowest in r²SCAN. HSE06's and rev-vdW-DF2's formation energies haven't been checked against measurements.", "r²SCAN": {"program": "VASP, shifted towards our DFT code", "charge": 1, "energy_eV": 0.85}, "HSE06": {"program": "our DFT code", "charge": 1, "energy_eV": 0.82, "by_charge_with_fermi_level_at_valence_band_top_eV": {"+1": -1.85, "−1": 4.79}}, "rev-vdW-DF2": {"program": "VASP, shifted towards our DFT code", "charge": 1, "energy_eV": 0.94}, "agreement": {"on_the_sign": "they agree", "spread_eV": 0.12, "spread_as_percent_of_the_mean_size": 14}}, "explaining_quantities": {"about": "These are for the first supercell, and the charges that came out stable, except those whose energy is only an estimate. Each functional relaxes from the last one's structure, and stops once it's predicted to gain under 8 meV more (16 in r²SCAN, after its first step), so distances may be a few hundredths of an Å off its own minimum, or still the last one's. One k-point can split bonds that should be equal, by as much as 6% for a soft centre in a narrow gap, and so a splitting of that size doesn't show a real distortion. A guest's move off its site may be false too. Orbitals are Kohn–Sham ones at the supercell's one k-point, which misses the band edges, and count from that functional's own valence-band top with no correction for the cell's charge, so they aren't transition levels. The nearest atoms needn't all be bonded.", "host_band_edges_on_r²SCAN's_structure_with_the_mean_potentials_aligned": {"r²SCAN": {"valence_band_top_eV": 0.0, "conduction_band_bottom_eV": 4.67}, "HSE06": {"valence_band_top_eV": -0.62, "conduction_band_bottom_eV": 4.72}}, "host_static_permittivity_in_r²SCAN_principal_values": [8.4, 8.5, 10.1], "r²SCAN": {"moments_and_shares": "within VASP's atomic spheres", "by_charge": {"+1": {"no_atom_moved_in_this_functional": true, "nearest_atoms_Å": {"N": [1.05, 2.01], "Al": [2.0, 2.03]}, "largest_move_of_a_host_atom_Å": 0.17, "the_cell's_moment_μB": 0, "highest_filled_orbital": {"eV": -0.09, "percent_on_the_guest": 0}, "lowest_empty_orbital": {"eV": 4.91, "percent_on_the_guest": 0}}, "-1": {"no_atom_moved_in_this_functional": true, "nearest_atoms_Å": {"Al": [1.78, 1.8], "Sc": [1.87], "N": [2.29]}, "largest_move_of_a_host_atom_Å": 0.15, "the_cell's_moment_μB": 0, "highest_filled_orbital": {"eV": 1.06, "percent_on_the_guest": 27}, "lowest_empty_orbital": {"eV": 5.27, "percent_on_the_guest": 0}}}}, "HSE06": {"moments_and_shares": "Hirshfeld's and Voronoi's, in our DFT code", "by_charge": {"+1": {"nearest_atoms_Å": {"N": [1.04, 2.05], "Al": [1.99, 2.01]}, "largest_move_of_a_host_atom_Å": 0.15, "the_cell's_moment_μB": 0, "highest_filled_orbital": {"eV": -0.12, "percent_on_the_guest": 0}, "lowest_empty_orbital": {"eV": 5.85, "percent_on_the_guest": 2}}, "-1": {"nearest_atoms_Å": {"Al": [1.77, 1.79], "Sc": [1.85], "N": [2.28]}, "largest_move_of_a_host_atom_Å": 0.15, "the_cell's_moment_μB": 0, "highest_filled_orbital": {"eV": 1.03, "percent_on_the_guest": 32}, "lowest_empty_orbital": {"eV": 6.13, "percent_on_the_guest": 1}}}}, "DD-RSH-CAM": {"moments_and_shares": "Hirshfeld's and Voronoi's, in our DFT code", "by_charge": {"+1": {"nearest_atoms_Å": {"N": [1.03, 2.05], "Al": [1.98, 2.0]}, "largest_move_of_a_host_atom_Å": 0.15, "the_cell's_moment_μB": 0, "highest_filled_orbital": {"eV": -0.13, "percent_on_the_guest": 0}, "lowest_empty_orbital": {"eV": 6.83, "percent_on_the_guest": 1}}, "-1": {"nearest_atoms_Å": {"Al": [1.76, 1.79], "Sc": [1.85], "N": [2.27]}, "largest_move_of_a_host_atom_Å": 0.14, "the_cell's_moment_μB": 0, "highest_filled_orbital": {"eV": 1.07, "percent_on_the_guest": 33}, "lowest_empty_orbital": {"eV": 7.04, "percent_on_the_guest": 0}}}}}, "structure": {"host": {"relaxed_in": "r²SCAN", "relaxed_by": "our DFT code", "cell": {"a": 10.037, "b": 6.322, "c": 7.426, "beta": 132.42}, "sites": [["Sc", "2a", 0, 0, 0], ["Al", "2a", 0.0914, 0, 0.6677], ["Al", "2a", 0.5068, 0, 0.0055], ["Al", "2a", 0.5827, 0, 0.6645], ["Al", "4b", 0.2545, 0.253, 0.5017], ["Al", "4b", 0.3413, 0.2476, 0.1728], ["N", "2a", 0.2063, 0, 1.0004], ["N", "2a", 0.2828, 0, 0.6684], ["N", "2a", 0.7005, 0, 0.0034], ["N", "2a", 0.7621, 0, 0.6476], ["N", "4b", 0.0329, 0.2643, 0.1804], ["N", "4b", 0.4455, 0.2523, 0.5034]], "starting_structure": "an ordered model of a disordered alloy, made by putting other elements into a structure from the Materials Project or the Crystallography Open Database and relaxing it with the learned potential PET-OMat"}, "defect_in_r²SCAN": {"supercell_vectors_Å": [[-5.012, 6.322, 5.48], [5.012, 6.322, -5.48], [-5.026, 6.322, -5.484]], "the_16_nearest_atoms_from_the_guest_by_charge_Å": {"+1": [["N", 0.24, 0.02, 1.02], ["Al", 1.04, -1.66, 0.37], ["N", 0.35, -1.45, -1.34], ["Al", 1.03, 1.71, 0.37], ["N", 0.35, 1.5, -1.35], ["Al", -1.72, 0.03, 1.3], ["Al", 0.98, 0.03, -2.35], ["Al", -1.55, -1.55, -1.42], ["Al", -1.54, 1.6, -1.42], ["N", -2.15, -1.58, 0.4], ["N", -2.15, 1.63, 0.4], ["N", -2.01, 0.02, -2.36], ["Sc", 0.9, 0.02, 3.03], ["N", 2.91, -1.55, 0.4], ["N", 2.9, 1.6, 0.4], ["N", 0.42, -3.16, 1.31]], "-1": [["Al", -0.6, 1.44, 0.85], ["Al", -0.61, -0.03, -1.7], ["Sc", -0.67, -1.52, 0.86], ["N", 1.32, -0.03, -1.87], ["N", -1.26, 1.65, -0.97], ["N", 1.39, 1.6, 0.92], ["N", 1.44, -1.62, 0.9], ["N", -1.33, 0.07, 1.96], ["N", -1.36, -1.65, -1.06], ["Al", 1.85, 1.56, -0.96], ["Al", 1.89, -0.04, 1.83], ["Al", 1.91, -1.59, -0.93], ["Al", -3.14, 1.58, -0.94], ["Al", -3.17, 0.0, 1.86], ["Al", -3.21, -1.61, -0.95], ["Al", -0.64, -3.17, -1.84]]}}}, "notes": {"on all the methods": ["Charges from +1 to −1 were calculated, in a supercell of 64 atoms whose images lie 9.8 Å apart. There, at one mean-value k-point, away from Γ, VASP relaxed 60 defect structures with PBEsol, and then, with r²SCAN, the best at each charge that the defect held. A relaxation stops, often at its first step in the second functional, once it is predicted to gain under 4 meV more in the first or 8 meV in the second (16 after its first step), and that gain is counted. One that runs out of steps may have up to 50 meV left. The size correction (after Kumagai and Oba) uses a static permittivity of 8.4 to 10.1 by axis. Of the structures in PBEsol, 24 began from random places, at charges of +1 and −1. Where PBEsol left other forms near the best there, the lowest few were relaxed in r²SCAN too. Last, three in PBEsol began from the best structure of a nearby charge. That stage found no clearly lower state that is counted.", "Only its likeliest places and some random ones were calculated, so a lower one may have been missed.", "Only the nearest neighbours are listed, so longer bonds may be left out.", "Every value leaves out spin–orbit coupling, which in r²SCAN hardly changes the host's gap.", "The host was relaxed with its symmetry kept. On a coarser k-mesh that both codes took, VASP's gap with the supercell's PAW files differs from our DFT code's in HSE06 by −0.011 eV (−0.2%), and in DD-RSH-CAM by −0.051 eV (−0.8%). The conduction-band bottom is set by our DFT code's gap, so depths below it from VASP's cells would change by as much against VASP's own.", "DD-RSH-CAM's share of exact exchange comes from the electronic permittivity in r²SCAN, and wasn't made self-consistent. Fitted to the screening in the random-phase approximation on r²SCAN's bands, its inverse range is 1.42 Å⁻¹.", "The search can still miss a lower structure. In 91 settled defects of a random sample, twelve further random starting structures at each charge that they held lowered the least energy at some Fermi level by over 0.1 eV in 11, in r²SCAN's first supercell. The median of those falls was 0.4 eV (17% of the gap), and the largest 1.9 eV. Counting unstable charges too, 27 of 424 states fell by over 0.1 eV. This record's values include no such further random structures.", "To scale any error here, 0.1 eV is 1.9% of this crystal's gap in HSE06. The tests and other runs of ours that the methods' notes cite mostly used earlier builds of the programs."], "on r²SCAN": ["Aligned by the mean electrostatic potential, HSE06's valence-band top lies 0.62 eV below r²SCAN's, and its conduction-band bottom 0.05 eV above r²SCAN's, whose gap is 4.67 eV with the supercell's settings. Unless it is said below, a deep level stays put while those edges move, so its depth changes by that edge's shift.", "With r²SCAN, VASP also relaxed the states that are stable or nearly so in a larger supercell, of 128 atoms whose images lie 11.9 Å apart, and corrected them likewise. That changed their energies by −0.01 eV at +1, 0.00 eV at 0 and +0.01 eV at −1. The results include those changes, while the structures are the first cell's. Any other charge takes the change of the nearest one that was repeated. Counting from the valence-band top, the first cell alone gave (+1/−1) at 3.32 eV.", "The level (+1/−1) takes more than one electron at once (negative U), and there the charge 0 lies 1.16 eV higher.", "At a charge of +1, it has 1 N at 1.05 Å. At a charge of −1, it has 2 Al at 1.78 to 1.80 Å and 1 Sc at 1.87 Å.", "With the Fermi level at the valence-band top, the formation energy is 3.38 eV at a charge of 0. By these runs that charge is never stable.", "H₂ is taken as no richer than at 1000 K and 1 bar, and all else is at 0 K. With the Fermi level less than 1.11 eV above the valence-band top its energy is below zero, so it would form until it had pushed the Fermi level back.", "HSE06 often makes so wide a gap too narrow, by a few tenths of an eV or, in the widest, by over 2 eV, so levels may lie further from one edge or both than is given, and one just inside the true gap may be missed. The edges' error also passes into the formation energies of charged states, and of those with a shallow or localised carrier.", "The chemical potentials rest on energies at 0 K in r²SCAN, by our DFT code, of the elements, the host and any competing phases, each relaxed within its symmetry and searched for lower magnetic states in small cells. Those phases were picked from lists of known and predicted crystals by earlier calculations and learned potentials' estimates, so one may have been missed. Unmeasured cells that seem to be only the host with a little of the guest weren't counted."], "on HSE06": ["Our DFT code then relaxed the perfect cell and three of the defect's structures in HSE06, on the same lattice. The perfect cell's atoms moved by up to 0.01 Å, which gained 0.01 eV, and the defect's structures were given the same moves beforehand. The valence-band top and the gap of 5.35 eV are HSE06's by our DFT code for the crystal's own cell, whose atoms were relaxed likewise, but on a k-mesh and with its symmetry kept. That hardly changed the gap.", "At each structure's end our DFT code searched for a lower electronic state, with the net spin free. The atoms were held in that search, so it can miss a state that is lower only once they have moved. For the states that count it found none more than 0.03 eV lower.", "With r²SCAN, VASP also relaxed the states that are stable or nearly so in a larger supercell, of 128 atoms whose images lie 11.9 Å apart, and corrected them likewise. That changed their energies by −0.01 eV at +1, 0.00 eV at 0 and +0.01 eV at −1. HSE06 wasn't run in that cell, and its energies at those charges are given the same changes. Any other charge takes the change of the nearest one that was repeated.", "As the Fermi level rises through the gap, the defect's charge goes from +1 to −1. (+1/−1) lies 3.32 eV above the valence-band top and 2.02 eV below the conduction-band bottom. It takes more than one electron at once (negative U), and there the charge 0 lies 1.29 eV higher.", "Counting from the valence-band top, the study from r²SCAN's energies, in the same gap, has (+1/−1) at 3.33 eV.", "At a charge of +1, it has 1 N at 1.04 Å. At a charge of −1, it has 2 Al at 1.77 to 1.79 Å and 1 Sc at 1.85 Å.", "The defect's own relaxation in HSE06 gained 0.01 eV at +1, 0.01 eV at 0 and 0.00 eV at −1.", "From H₂ gas at 1000 K and 1 bar, whatever else that would form, H⁺ costs −1.15 eV with the Fermi level at the valence-band top.", "HSE06 often makes so wide a gap too narrow, by a few tenths of an eV or, in the widest, by over 2 eV, so levels may lie further from one edge or both than is given, and one just inside the true gap may be missed."], "on DD-RSH-CAM": ["Our DFT code then relaxed the perfect cell and three of the defect's structures in DD-RSH-CAM, on the same lattice. The perfect cell's atoms moved by up to 0.01 Å, which gained 0.01 eV, and the defect's structures were given the same moves beforehand. The valence-band top and the gap of 6.00 eV are DD-RSH-CAM's by our DFT code for the crystal's own cell, whose atoms were relaxed likewise, but on a k-mesh and with its symmetry kept. That hardly changed the gap. DD-RSH-CAM's share of exact exchange falls from 100% at short range to 22% at long range, which is the inverse of the crystal's electronic permittivity, and is half way between at 0.3 Å.", "At each structure's end our DFT code searched for a lower electronic state, with the net spin free. The atoms were held in that search, so it can miss a state that is lower only once they have moved. For the states that count it found none more than 0.03 eV lower.", "With r²SCAN, VASP also relaxed the states that are stable or nearly so in a larger supercell, of 128 atoms whose images lie 11.9 Å apart, and corrected them likewise. That changed their energies by −0.01 eV at +1, 0.00 eV at 0 and +0.01 eV at −1. DD-RSH-CAM wasn't run in that cell, and its energies at those charges are given the same changes. Any other charge takes the change of the nearest one that was repeated.", "As the Fermi level rises through the gap, the defect's charge goes from +1 to −1. (+1/−1) lies 3.89 eV above the valence-band top and 2.12 eV below the conduction-band bottom. It takes more than one electron at once (negative U), and there the charge 0 lies 1.36 eV higher.", "Counting from the valence-band top, the study from r²SCAN's energies, in HSE06's gap of 5.3 eV, has (+1/−1) at 3.33 eV. That puts (+1/−1) 2.02 eV below HSE06's conduction-band bottom.", "At a charge of +1, it has 1 N at 1.03 Å. At a charge of −1, it has 2 Al at 1.76 to 1.79 Å and 1 Sc at 1.85 Å.", "The defect's own relaxation in DD-RSH-CAM gained 0.03 eV at +1, 0.01 eV at 0 and 0.01 eV at −1.", "From H₂ gas at 1000 K and 1 bar, whatever else that would form, H⁺ costs −1.75 eV with the Fermi level at the valence-band top."]}, "run_times": ["HSE06 single point, with a search for lower states, in our DFT code (64 atoms): 248 s on 8 vCPUs (Intel Xeon).", "HSE06 relaxation, with a search for lower states, in our DFT code, 4 runs (64 to 65 atoms): 182 to 493 s each on 8 vCPUs (AMD EPYC, Intel Xeon).", "HSE06 band edges of the host in our DFT code (16 atoms): 15 s on 16 vCPUs (AMD EPYC).", "HSE06 relaxation of the host's own cell in our DFT code (16 atoms): 73 s on 8 vCPUs (Intel Xeon).", "HSE06 band edges of the host in our DFT code (16 atoms): 43 s on 8 vCPUs (AMD EPYC).", "DD-RSH-CAM single point, with a search for lower states, in our DFT code (64 atoms): 209 s on 8 vCPUs (AMD EPYC).", "DD-RSH-CAM relaxation, with a search for lower states, in our DFT code, 4 runs (64 to 65 atoms): 306 to 731 s each on 8 vCPUs (Intel Xeon).", "DD-RSH-CAM band edges of the host in our DFT code (16 atoms): 23 s on 16 vCPUs (AMD EPYC).", "DD-RSH-CAM relaxation of the host's own cell in our DFT code (16 atoms): 127 s on 8 vCPUs (Intel Xeon).", "DD-RSH-CAM band edges of the host in our DFT code (16 atoms): 192 s on 8 vCPUs (Intel Xeon).", "HSE06 single point of a reference in our DFT code (2 atoms): 5 s on 8 vCPUs (AMD EPYC).", "DD-RSH-CAM single point of a reference in our DFT code (2 atoms): 7 s on 8 vCPUs (AMD EPYC).", "r²SCAN single point, with a search for lower states, in our DFT code, 3 runs (64 to 65 atoms): 23 to 69 s each on 8 vCPUs (AMD EPYC, Intel Xeon).", "r²SCAN single point of a reference in our DFT code (2 atoms): 4 s on 8 vCPUs (AMD EPYC).", "G₀W₀ of the host in our DFT code (16 atoms): 19 s on 16 vCPUs (AMD EPYC).", "G₀W₀ of a doped supercell in our DFT code, 2 runs (65 atoms): 70 s each on 16 vCPUs (AMD EPYC, Intel Xeon)."]}